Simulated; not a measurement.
{"formula": "Sc2VGaC", "space_group": "P4/mmm", "property": "relaxed structure and formation energy", "method": {"name": "r²SCAN", "program": "dft", "known_error": "On magnetic metals in our tests, it missed measured formation enthalpies by 0.08 eV per atom and volumes by 2% on average. Its competing phases and elements may have used any of our builds. Put on one zero, their energies agreed within 0.13 meV per atom in nine of ten, but about one magnetic run in fifty ended in another state."}, "notes": ["A learned potential took the relaxation's first steps, and DFT finished it. No distortion of lower symmetry was looked for, except any that an order of spins or orbitals brings, so the crystal may be unstable against one.", "The hull is built from a list of measured and predicted phases of these elements, in the same method. Most of those were relaxed by a learned potential and then loosely by DFT, which in a few left the potential's cell as it was.", "In our tests the cohesive energies of 22 transition metals missed by 0.4 eV per atom on average, and a compound carries its elements' errors in proportion.", "The states at the Fermi level are averaged over about 0.1 eV.", "Our list of phases has no other structure of this formula, so none was compared.", "r²SCAN can give a metal moments that are too large, or that the real one lacks, and can choose the wrong order."], "values": {"formation_energy_eV_per_atom": -0.654, "energy_above_hull_meV_per_atom": 47, "cohesive_energy_eV_per_atom": 5.29, "band_gap_eV": 0.0, "states_at_fermi_level_per_eV_per_atom": 0.29, "unenhanced_sommerfeld_coefficient_mJ_per_K2_per_mol_of_atoms": 0.68, "density_g_per_cm3": 4.58, "volume_Å3_per_atom": 16.13, "magnetic_order": "ferromagnetic", "kind_of_order_is_decided_in_this_method": true, "net_moment_μB_per_formula_unit": 1.78, "dimensions_of_bonding": 3, "is_polar": false, "nearest_neighbours_Å": {"V–C": 2.0, "Sc–C": 2.24, "Sc–Ga": 3.01}, "neighbours": {"Sc": "2 C at 2.24 Å (180° apart), 4 V at 3.01 Å, 4 Ga at 3.01 Å and 4 Sc at 3.17 Å", "V": "2 C at 2.00 Å (180° apart), 8 Sc at 3.01 Å and 4 Ga at 3.17 Å", "Ga": "8 Sc at 3.01 Å and 4 V at 3.17 Å [cuboctahedron]", "C": "2 V at 2.00 Å (180° apart) and 4 Sc at 2.24 Å [CV₂Sc₄ octahedron]"}, "lowest_mixture_of_other_formulas": [{"formula": "Sc3GaC", "space_group": "Pm-3m", "share_of_atoms": 0.5, "formation_energy_eV_per_atom": -0.786, "structure_is_from": "the Materials Project"}, {"formula": "V2C", "space_group": "Pnma", "share_of_atoms": 0.3, "formation_energy_eV_per_atom": -0.572, "structure_is_by_analogy": true}, {"formula": "ScGa", "space_group": "Cmcm", "share_of_atoms": 0.2, "formation_energy_eV_per_atom": -0.683, "structure_is_from": "the Materials Project"}], "energy_above_that_mixture_meV_per_atom": 47}, "structure": {"cell": {"a": 4.489, "c": 4.002}, "sites": [["Sc", "2e", 0, 0.5, 0.5], ["V", "1a", 0, 0, 0], ["Ga", "1c", 0.5, 0.5, 0], ["C", "1b", 0, 0, 0.5]], "relaxed_in": "r²SCAN", "before_relaxation": {"source": "a calculated one from the Alexandria database", "space_group": "P4/mmm", "cell": {"a": 4.491, "c": 4.013}, "sites": [["Sc", "2e", 0, 0.5, 0.5], ["V", "1a", 0, 0, 0], ["Ga", "1c", 0.5, 0.5, 0], ["C", "1b", 0, 0, 0.5]]}}, "notes_on_the_results": {"notes": ["The formation energy is relative to hcp Sc (ferromagnetic in r²SCAN, unlike the real metal; the moments lower that metal by about 40 meV per Sc atom), bcc V, α-Ga and graphite.", "The V₂C in the mixture lies 9 meV per atom below a measured form, which is in space group Pbcn (COD 1533881).", "Its electrons could fill whole bands, but these overlap the next by at least 1.10 eV."]}, "run_times": {"relaxation_and_ground_state": ["The learned potential PET-OMat, first guess at the structure, which DFT may not use (5 atoms): 9 s on 4 vCPUs (AMD EPYC).", "r²SCAN single point, 10 runs: from 7 s (5 atoms, 384 k-points, light settings) to 37 s (10 atoms, 8×8×8 k-mesh, spin-polarised) on 4 vCPUs (Intel Xeon), summing to 3.1 min.", "r²SCAN single point (20 atoms, 96 k-points, spin-polarised, light settings): 16 s on 16 vCPUs (Intel Xeon).", "r²SCAN relaxation (5 atoms, 490 k-points, spin-polarised, 5 steps): 25 s on 4 vCPUs (Intel Xeon).", "r²SCAN relaxation, 2 runs (10 atoms, spin-polarised): 7 s (6×6×6 k-mesh, 4 steps) and 13 s (216 k-points, 5 steps) on 16 vCPUs (AMD EPYC).", "r²SCAN single point with band energies (5 atoms, 1,024 k-points, bands at 258 k-points, spin-polarised): 11 s on 16 vCPUs (Intel Xeon).", "Together these used 27 vCPU-minutes."]}}